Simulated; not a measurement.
{"title": "A matched pair for the selective deposition of Si: Si₃H₈, with no inhibitor, on bare Si and on dried SiO₂", "precursor": "Si₃H₈ [trisilane]", "series": ["Selective deposition: each precursor, with no inhibitor, on two surfaces. The first is bare Si(100), with buckled dimers (p(2×2)), and the second is dried amorphous SiO₂, with strained, exposed Si and 1.4 free OH per nm²", "Selective deposition: Si₃H₈ [trisilane], with no inhibitor, on two surfaces. The first is bare Si(100), with buckled dimers (p(2×2)), and the second is each member in turn"], "method": "Plane-wave PAW DFT, on periodic slabs. Learned potentials quenched any glass and proposed the poses and paths, and r²SCAN+rVV10 refined the lowest, so it gives the structures, bond lengths and charges. The other functionals' energies are single points on those structures, with hybrids only where the slab has a gap. A lower pose or path may exist, and only a few sorts of first reaction were searched.", "known_errors": "Such calculations failed our test of whether they predict a measured selectivity. A kinetic rule, which we fixed beforehand, turned their energies into a call of growth on one surface, on the other, or with no selectivity. It was right for 22 of 50 published cases (44%), where always saying “no selectivity” is right for 25. Of the 25 selective cases it got 6 and had 3 backwards, and it called 9 of the other 25 selective. Where all the functionals agreed it was right for 19 of 38. On 24 further cases it got 11, as does that same guess. This tests the slabs, the energies and that rule together, and says nothing of any one energy's accuracy. The simpler comparisons of rates that are given here weren't tested themselves, and neither they nor the methods' agreement should be read as a forecast of whether or where a film grows. Each surface is one small, ideal patch, which is taken to stay as it is. A rate is that of the most reactive site that was found, however scarce, so a face with few such sites can seem as reactive as one with many. Steps, grain boundaries, dirt, later reactions, the precursor's decomposition in the gas and the growth of nuclei are left out, so a ratio of first steps' rates isn't a film's selectivity. This method's transition states missed our check against measurements: r²SCAN+rVV10 put 18 of 19, mostly of small molecules on silicon and metals, lower against the gas than experiments do, and was off by 0.38 eV on average (76% of their mean size, or 3.7 decades in a rate at 250 °C), and rev-vdW-DF2 by 0.30 eV (59%). A second check judged r²SCAN+rVV10's mean errors by pass marks that we fixed beforehand. Its measurements are mostly of small molecules, and its desorptions mostly of weakly bound ones, near 200 K. The 55 free-energy barriers to desorption from metals were 22% off, mostly too high, which passes, but is no better than guessing one value for all (rev-vdW-DF2 was 30% off, mostly too low, and misses). Without Au and Ag r²SCAN+rVV10's error is 32%, which would miss. The 31 on bare oxides and graphite were 18% off, which passes (rev-vdW-DF2 was 29% off, and misses). The 20 prefactors of desorption were 1.5 decades off, mostly too high, which only just passes, but is no better than guessing one value for all. The 16 free-energy barriers to a first reaction on metals were 26% off, mostly too low, which misses (rev-vdW-DF2 was 26% off, mostly too low, and misses). The 14 free-energy barriers to a layer's decomposition on metals were 51% off, mostly too high, which misses, and is no better than guessing one value for all (rev-vdW-DF2 was 50% off, and misses). The worst was four times too high, in a perfect layer that left its fragments no free site, and 3 more layers gave no value. The 10 chances that a precursor reacts at a collision were 4.2 decades off, too high in 8, which misses, and is no better than guessing one value for all (rev-vdW-DF2 was 4.0 decades off, too high in 8, and misses). About half of those references are our estimates from the dose that saturates a face, whereas the calculation is for its best site. The 12 chances that H₂ or CH₄ reacts at a collision with a metal were 1.6 decades off, too high in 12, which passes (rev-vdW-DF2 was 1.0 decades off, too high in 10, and passes). The 43 full layers' densities were 27% off, which misses. On metals the outcome was right for 42 of 43 molecules that react on heating, and 18 of 27 that leave whole, which misses. Another 5 of its slowest cases hadn't ended. No rate was checked for a precursor of Mo, Ru or Hf, on a native oxide, or for any precursor on a layer. The dried SiO₂ slab isn't in its lowest form. The values here count from the slab as it was prepared, unless they say otherwise. ", "definitions": "Energies are electronic ones, in eV, with no zero-point term. A binding energy, a top and a reaction energy count from the surface and the molecule apart, and are negative where they lie lower. A reaction's top is its highest saddle, or what stands in for one, and its products may lie higher still. Its barrier is that top above the whole molecule's bound state, as it's given. No barrier was searched between that state and the gas or a path's start, so the desorption barrier is taken as the binding's size. A reaction's values are those of the site where its path was followed, and its product may lie lower at another. A table of the fastest reaction's rates takes each method's own fastest at each temperature. A star marks what is bound to the surface, and ·H a molecule or ligand that has taken up a hydrogen.", "rates": {"about": "Rates are by transition-state theory, from each named method's energies on r²SCAN+rVV10's structures, with a value for each temperature. The spread is the range of the methods' logarithms. rev-vdW-DF2 and optB88-vdW are close kin, so their agreement shows little. Gases are ideal, with their translation, rigid rotation, symmetry number and spin. Calculated vibrations are r²SCAN+rVV10's harmonic ones, of the whole molecule and of the surface's light atoms that it engages. A small imaginary one counts as real, and any under 50 cm⁻¹ is raised to that. Estimated vibrations come from a rule of ours, which turns a gas's rigid motions into soft vibrations and is fitted to calculated ones, so their prefactors are only typical ones. On 919 calculated states, most of them outside that fit, it misses the free energy's thermal part by 12% on average (about 13-fold in a rate at 280 °C), and by far more with bulky ligands, so it's shifted to match a like calculated state where there is one. Every site is taken to cover 0.2 nm², to match the calculated one, to ignore its neighbours and to trap each molecule that strikes it while it's empty. Desorption follows from that by detailed balance. “At once” marks a constant over kT/h, about 10¹³ s⁻¹, where this theory fails and no spread is given. A reaction's rate is how fast an unreacted site is converted for good, if that were its only reaction. A product can fall back until its by-product leaves, or until a further step uses it up, which is assumed to take a second. Only the time that a site spends unreacted is counted, so a rate can exceed that step's. The rate includes the wait for a molecule, so it can't exceed the collisions, and methods that all reach that limit may still differ on the barrier. Tunnelling, other conformers and a weakly bound molecule's free gliding are left out, so the spread isn't the whole error. These are single steps on an ideal face, and not rates of growth.", "celsius": [400, 500, 600], "pressures_Pa": {"precursor": 10}}, "surfaces": {"bare Si": {"is": "bare Si(100), with buckled dimers (p(2×2))", "note": "The p(2×2) buckling stands in for the real face's closely related c(4×2).", "slab's_band_edges_from_the_vacuum_eV": {"r²SCAN+rVV10": {"highest_filled": -5.35, "lowest_empty": -4.9}, "HSE06-D3(BJ)": {"highest_filled": -5.51, "lowest_empty": -4.7}}}, "dried SiO₂": {"is": "dried amorphous SiO₂, with strained, exposed Si and 1.4 free OH per nm²", "note": "This is one patch of 1.5 nm² of one glass, whose sites differ from each other and from other patches'. It has strained small rings, and hollows about 5 Å deep. Its two silanols are a vicinal pair, with no hydrogen bond. One top Si is strongly flattened, and may be unusually reactive.", "slab's_band_edges_from_the_vacuum_eV": {"r²SCAN+rVV10": {"highest_filled": -8.0, "lowest_empty": -2.2}, "HSE06-D3(BJ)": {"highest_filled": -8.93, "lowest_empty": -2.02}}}}, "precursor_on_the_clean_surfaces": {"dried SiO₂": {"cell": "1.45 nm², 95 atoms before the gas, 1×1 k-points and 540 eV", "whole_molecule": {"held_by": "no bond or hydrogen bond, going by distances", "shortest_distances_Å": {"its H to the face's Si": 2.94}, "binding_energy_eV": {"r²SCAN+rVV10": -0.57, "rev-vdW-DF2": -0.52, "optB88-vdW": -0.78, "HSE06-D3(BJ)": -0.75, "ωB97M-V": -0.66, "spread": "0.26 eV (46%)"}, "vibrations": "calculated", "desorption": {"log10_rate_constant_per_second": {"r²SCAN+rVV10": ["at once", "at once", "at once"], "rev-vdW-DF2": ["at once", "at once", "at once"], "optB88-vdW": [12.2, 12.8, 13.2], "HSE06-D3(BJ)": [12.4, 13.0, "at once"], "ωB97M-V": [13.0, "at once", "at once"]}}}, "fastest_reaction_by_r²SCAN+rVV10_at_500_C": {"equation": "Si₃H₈ → SiH(SiH₃)₂* + H*, opening one of the face's Si–O bonds", "doubts": ["Some of these results are doubtful; see the notes after them."], "sort": "scission of its Si–H bond", "lengths_at_its_top_Å": {"Si–H, parting": 1.66, "O–Si, parting": 1.87, "Si–O, forming": 2.1, "H–Si, forming": 1.6}, "barrier_eV": {"r²SCAN+rVV10": 0.46, "rev-vdW-DF2": 0.46, "optB88-vdW": 0.54, "HSE06-D3(BJ)": 0.5, "ωB97M-V": 0.55, "spread": "0.09 eV (20%)"}, "reaction_energy_eV": {"r²SCAN+rVV10": -1.72, "rev-vdW-DF2": -1.6, "optB88-vdW": -1.85, "HSE06-D3(BJ)": -1.96, "ωB97M-V": -1.81, "spread": "0.36 eV (21%)"}, "vibrations": "calculated", "log10_prefactor_per_second_at_500_C": 11.6, "notes_on_the_results": {"doubts": ["By r²SCAN+rVV10 at 500 °C its product mostly falls back, so its rate rests on the assumed further step, and would be higher if that is quicker."]}}, "other_reactions": [{"equation": "Si₃H₈ → SiH₂(SiH₃)* + SiH₃*, opening one of the face's Si–O bonds", "r²SCAN+rVV10": {"reaction_energy_eV": -1.31}}]}}, "run_times": {"about": "Measured hours of all the calculations that this pair draws on, most of which other records share. A card is a GPU.", "programs": ["dft", "PET-MAD-S 1.6.0", "simple-dftd3 1.7"], "r²SCAN+rVV10": {"core_hours": 217.16}, "rev-vdW-DF2": {"core_hours": 7.4}, "optB88-vdW": {"core_hours": 9.21}, "HSE06-D3(BJ)": {"core_hours": 21.62}, "ωB97M-V": {"core_hours": 28.26}, "searches, and other runs": {"core_hours": 126.74, "card_hours": 0.17}}}